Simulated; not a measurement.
{"formula": "Y4BiAs2", "space_group": "Cmcm", "property": "electric field gradients and quadrupole couplings", "method": {"name": "r²SCAN+rVV10", "program": "dft", "known_error": "In our tests on 74 crystals, none a known magnet or with a U, 83 quadrupole couplings lay typically 10% from the measured ones, but small ones can be far off, and in four salts with nearly degenerate d orbitals Fe's Mössbauer splittings were mostly 1.6 to 3 times too large."}, "notes": ["The gradients are for atoms at rest. Vzz is the tensor's principal value of largest size. A coupling is the size of eQVzz/h, for the isotope's tabulated quadrupole moment Q (Stone, IAEA, INDC(NDS)-0833, 2021, and for Bi arXiv:2503.19488). A site's number counts its element's sites in the structure's order. The gradients are calculated with harder PAW data than usual, which can change the gradients at elements other than Bi by about a tenth.", "Spin–orbit coupling is left out, which can move the gradients at and beside Bi. In our tests it moved some heavy elements' by next to nothing, and Bi's in Bi₂Se₃ by over half.", "The gradients are those of the magnetic state, whose order, uneven filling of the orbitals or slight distortion can give a site a gradient or an asymmetry that the structure's symmetry forbids. Where it makes a site's atoms differ, the largest is given. An NQR line leaves out the hyperfine field of that order, which would split it."], "caution": "Some of these results are doubtful; see the notes after them.", "structure": {"cell": {"a": 4.172, "b": 13.447, "c": 13.728}, "sites": [["Y", "4a", 0, 0, 0], ["Y", "4c", 0, 0.4362, 0.25], ["Y", "8f", 0, 0.2642, 0.6188], ["Bi", "4c", 0, 0.1081, 0.25], ["As", "8f", 0, 0.3662, 0.0581]], "relaxed_in": "r²SCAN+rVV10", "starting_structure": "a calculated one from the Alexandria database"}, "values": {"sites": {"Y1": {"Vzz_1e21_V_per_m2": 12.0, "asymmetry": 0.04}, "Y2": {"Vzz_1e21_V_per_m2": -4.19, "asymmetry": 0.89}, "Y3": {"Vzz_1e21_V_per_m2": -2.77, "asymmetry": 0.3}, "Bi": {"Vzz_1e21_V_per_m2": -26.6, "asymmetry": 0.79, "Vzz_axis": "along a", "isotope": "209Bi", "quadrupole_coupling_size_MHz": 272, "highest_NQR_line_MHz": 42.9}, "As": {"Vzz_1e21_V_per_m2": -1.7, "asymmetry": 0.21, "isotope": "75As", "quadrupole_coupling_size_MHz": 12.8, "highest_NQR_line_MHz": 6.42}}}, "ground_state": {"method": "r²SCAN+rVV10", "program": "dft", "energy_above_hull_meV_per_atom": 27, "magnetic_order": "ferromagnetic", "kind_of_order_is_decided_in_this_method": false}, "notes_on_the_results": {"notes": ["By Löwdin's projections, Bi's p orbital along the axis of Vzz holds 1.35 electrons, and the two across it 1.31 each on average. These counts move charge from anions to cations, so they compare only between sites with like neighbours, and to about 0.03 electron. In our tests an imbalance of under 0.2 electron followed the gradient poorly.", "At Y1, Y2, Y3 and As, a coarser mesh of k-points may change the gradient by up to a quarter, or by 0.04 × 10²¹ V/m² where it is small.", "Where the asymmetry is near 1, Vzz's sign and axis say little.", "The remaining notes are on the crystal's structure and ground state.", "The magnetic order is undecided, since a rougher run with opposed spins, which are slight within the atomic spheres, ended near or below parallel spins and wasn't followed up. DFT often gives a metal weak moments that the real one lacks, so this one's may not be real."]}, "run_times": {"this_property": ["r²SCAN+rVV10 single point with electric field gradients, 2 runs (14 atoms, spin-polarised, 800 eV cutoff): 4.1 min (240 k-points) and 4.7 min (576 k-points) on 16 vCPUs (AMD EPYC).", "r²SCAN+rVV10 single point, 2 runs (14 atoms, 240 k-points, spin-polarised): 73 s to 1.7 min each on 16 vCPUs (AMD EPYC).", "Together these used 3.1 vCPU-hours."]}}